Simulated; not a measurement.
{"formula": "K3Cu2Cl6", "space_group": "Immm", "property": "relaxed structure and formation energy", "method": {"name": "r²SCAN+rVV10", "program": "dft"}, "notes": ["The hull is built from a list of measured and predicted phases of these elements, in the same method. Most of those were relaxed by a learned potential and then loosely by DFT, which in a few left the potential's cell as it was.", "In our tests the cohesive energies of 22 transition metals missed by 0.4 eV per atom on average, and a compound carries its elements' errors in proportion.", "The states at the Fermi level are averaged over about 0.1 eV.", "A label such as K1 counts that element's sites, in the structure's order.", "The formation energy is relative to bcc K, fcc Cu and Cl₂ molecules.", "r²SCAN binds monovalent Cu in halides too weakly against divalent Cu and the metal, by 0.3 to 0.5 eV for each Cu atom in our tests against measurement. So it makes the real CuCl, CuBr and CuI unstable, and halides with less Cu too stable.", "Without a U, r²SCAN+rVV10 can turn an insulating oxide or halide with moments into a metal.", "r²SCAN+rVV10 can give a metal moments that are too large, or that the real one lacks, and can choose the wrong order."], "structure": {"cell": {"a": 4.634, "b": 4.685, "c": 24.95}, "sites": [["K", "2a", 0, 0, 0], ["K", "4i", 0, 0, 0.1794], ["Cu", "4i", 0, 0, 0.3987], ["Cl", "4i", 0, 0, 0.3031], ["Cl", "4j", 0.5, 0, 0.0846], ["Cl", "4j", 0.5, 0, 0.4179]], "relaxed_in": "r²SCAN+rVV10", "before_relaxation": {"source": "a calculated one from the Alexandria database", "space_group": "C2/m", "cell": {"a": 25.728, "b": 4.275, "c": 5.997, "beta": 102.99}, "sites": [["K", "2a", 0, 0, 0], ["K", "4i", 0.1766, 0, 0.0929], ["Cu", "4i", 0.3883, 0, 0.458], ["Cl", "4i", 0.0797, 0, 0.6137], ["Cl", "4i", 0.3012, 0, 0.259], ["Cl", "4i", 0.4105, 0, 0.8515]]}}, "values": {"formation_energy_eV_per_atom": -1.604, "energy_above_hull_meV_per_atom": 0, "cohesive_energy_eV_per_atom": 3.32, "band_gap_eV": 0.0, "states_at_fermi_level_per_eV_per_atom": 0.1, "unenhanced_sommerfeld_coefficient_mJ_per_K2_per_mol_of_atoms": 0.24, "density_g_per_cm3": 2.8, "volume_Å3_per_atom": 24.62, "magnetic_order": "antiferromagnetic", "kind_of_order_is_decided_in_this_method": true, "net_moment_μB_per_formula_unit": 0.0, "dimensions_of_bonding": 3, "is_polar": false, "nearest_neighbours_Å": {"Cu–Cl": 2.37, "K–Cl": 3.09}, "neighbours": {"K1": "8 Cl (4 at 3.11 and 4 at 3.13 Å) [distorted KCl₈ cube]", "K2": "9 Cl at 3.09 to 3.37 Å", "Cu": "5 Cl (2 at 2.37 and 3 at 2.38 Å) [CuCl₅ square pyramid]", "Cl1": "1 Cu at 2.38 Å and 5 K (1 at 3.09 and 4 at 3.32 Å)", "Cl2": "2 Cu at 2.38 Å (160° apart) and 4 K (2 at 3.13 and 2 at 3.31 Å)", "Cl3": "2 Cu at 2.37 Å (157° apart) and 4 K (2 at 3.11 and 2 at 3.37 Å)"}, "shortest_distances_of_other_pairs_Å": {"K–Cu": 3.83}, "lowest_mixture_of_other_formulas": [{"formula": "K2Cu2Cl5", "space_group": "Ima2", "share_of_atoms": 0.818, "formation_energy_eV_per_atom": -1.447, "structure_is_from": "Alexandria"}, {"formula": "KCl", "space_group": "Fm-3m", "share_of_atoms": 0.182, "formation_energy_eV_per_atom": -2.288, "structure_is_from": "the Materials Project"}], "energy_above_that_mixture_meV_per_atom": -4}, "notes_on_the_results": {"notes": ["DFT reaches this structure both by itself and after a learned potential has taken the relaxation's first steps. No distortion of lower symmetry was looked for, except any that an order of spins or orbitals brings, so the crystal may be unstable against one.", "The crystal's structure is within 0.1 Å of space group I4/mmm.", "The crystal's relaxation began in space group C2/m with 11 atoms in the primitive cell, and ended within 0.03 Å of the higher symmetry of space group Immm.", "Through its 5 Cl, Cu shares corners with 4 Cu (Cu–Cl–Cu 157 to 160°). That count leaves out K.", "Another structure of this formula, one from Alexandria in space group C2/m, lies 1 meV per atom above the crystal, which counts as a tie, and has nearly the same volume.", "Its electrons could fill whole bands, but these overlap the next by at least 1.23 eV."], "on_the_method": {"known_error": "On compounds with a large volume per atom in our tests, it missed measured formation enthalpies by 0.06 eV per atom and volumes by 1.7% on average. Its competing phases and elements may have used any of our builds. Put on one zero, their energies agreed within 0.13 meV per atom in nine of ten, but about one magnetic run in fifty ended in another state."}}, "run_times": {"relaxation_and_ground_state": ["The learned potential PET-MAD, first guess at the structure, which DFT may not use (11 atoms): 14 s on 4 vCPUs (AMD EPYC).", "r²SCAN+rVV10 single point, 3 runs (11 atoms): from 10 s (100 k-points, light settings) to 44 s (35 k-points, spin-polarised) on 4 vCPUs (Intel Xeon), summing to 78 s.", "r²SCAN+rVV10 single point, 21 runs (spin-polarised): from 6 s (11 atoms, 120 k-points, light settings) to 30 s (22 atoms, 196 k-points) on 16 vCPUs, summing to 5.2 min.", "r²SCAN+rVV10 relaxation, 10 runs (spin-polarised): from 14 s (11 atoms, 60 k-points, 11 steps) to 82 s (22 atoms, 80 k-points, 6 steps) on 16 vCPUs, summing to 5.8 min.", "r²SCAN+rVV10 single point with band energies (22 atoms, 196 k-points, bands at 136 k-points, spin-polarised): 81 s on 16 vCPUs (AMD EPYC).", "Together these used 3.4 vCPU-hours."]}}